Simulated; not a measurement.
{"formula": "YAu4Bi", "space_group": "P6/mmm", "property": "Mössbauer parameters", "of": {"nucleus": "197Au"}, "method": {"name": "r²SCAN", "program": "dft", "known_error": "Those of linear gold(I) were 11 to 38% too small, and those of square-planar gold(III) up to 1.9 mm/s off, most of all where the measured one is near zero."}, "notes": ["Spin–orbit coupling is left out, which can move the gradients at and beside Au and Bi. In our tests it moved some heavy elements' by next to nothing, and Bi's in Bi₂Se₃ by over half.", "The line was fitted to shifts from −1.47 to +2.45 mm/s, so one outside that range may be further off."], "structure": {"cell": {"a": 4.819, "c": 6.412}, "sites": [["Y", "1a", 0, 0, 0], ["Au", "4h", "1/3", "2/3", 0.2329], ["Bi", "1b", 0, 0, 0.5]], "relaxed_in": "r²SCAN", "starting_structure": "a calculated one from the Alexandria database"}, "values": {"sites": {"Au": {"isomer_shift_mm_per_s": null, "quadrupole_splitting_mm_per_s": 1.26, "Vzz_1e21_V_per_m2": 11.9, "asymmetry": 0, "Vzz_axis": "along c (towards a neighbouring Au)"}}}, "ground_state": {"method": "r²SCAN", "program": "dft", "energy_above_hull_meV_per_atom": 72, "magnetic_order": "none"}, "notes_on_the_results": {"notes": ["The parameters are for atoms at rest. Velocities are for the γ ray of 77.3 keV. The splitting has the sign of eQVzz, for the ground level's tabulated quadrupole moment Q of +547 mb (Stone, IAEA, INDC(NDS)-0833, 2021).", "At Au the isomer shift comes out as +2.88 mm/s.", "By Löwdin's projections in the DFT code, Au's d orbitals hold 9.72 electrons, and dxy + dx²−y² − (dxz + dyz)/2 − dz² is −0.04, with z along the axis of Vzz. These counts move charge from anions to cations, so they compare only between sites with like neighbours, and to about 0.03 electron. A positive imbalance makes Vzz more positive, but uneven p orbitals, which aren't counted, often outweigh it.", "The isomer shift is against a source in Pt, from the density at the nucleus by a straight line that is fitted to the measured shifts of 12 sites. It misses those by nearly a fifth of their range, so the shift isn't given as a value."]}, "run_times": {"this_property": ["r²SCAN single point with electric field gradients (6 atoms, 3,757 k-points): 16 s on 4 vCPUs (AMD EPYC).", "r²SCAN single point with electric field gradients on a coarser k-mesh as a check (6 atoms, 1,690 k-points): 33 s on 4 vCPUs (Intel Xeon).", "r²SCAN single point (6 atoms, 800 k-points): 10 s on 4 vCPUs (AMD EPYC).", "Together these used 3.9 vCPU-minutes."]}}